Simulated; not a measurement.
{"formula": "Sc4ZrZn", "space_group": "P4/mmm", "property": "plasma frequency and Fermi velocity", "method": {"name": "r²SCAN", "program": "The DFT code and BoltzTraP2 26.3.1", "known_error": "In our tests on 28 metals, its plasma frequencies missed the measured ones by 13% in the median and were mostly too high, most of all in the magnets Fe and FeSn, at 1.7 and 2.6 times the measured."}, "notes": ["BoltzTraP2 interpolated the bands from 360 irreducible k-points. The sums over the Fermi surface are at 300 K, without spin–orbit coupling. The plasma frequency is Drude's, unscreened. All electrons are taken to have one mean free path λ, which isn't calculated. Correlations that make electrons heavier are left out."], "values": {"plasma_frequency_eV": 2.7, "rms_fermi_velocity_1e5_m_per_s": 2.45, "resistivity_times_mean_free_path_1e-16_ohm_m2": 18.4, "lowest_plasma_frequency_eV": 2.34, "highest_plasma_frequency_eV": 2.87, "resistivity_times_mean_free_path_along_best_axis_1e-16_ohm_m2": 17.2, "resistivity_times_mean_free_path_along_worst_axis_1e-16_ohm_m2": 21.4}, "structure": {"cell": {"a": 3.267, "c": 12.737}, "sites": [["Sc", "2g", 0, 0, 0.3675], ["Sc", "2h", 0.5, 0.5, 0.1727], ["Zr", "1a", 0, 0, 0], ["Zn", "1d", 0.5, 0.5, 0.5]], "relaxed_in": "r²SCAN", "starting_structure": "a calculated one from the Alexandria database"}, "ground_state": {"method": "r²SCAN", "program": "dft", "energy_above_hull_meV_per_atom": 59, "magnetic_order": "none"}, "notes_on_the_results": {"notes": ["The plasma frequency is 2.87 eV in the ab plane and 2.34 along c, with a root mean square of 2.70. On their own k-mesh, these sums have 1.06 states per eV and atom at the Fermi level.", "The resistivity times λ is 17.2 × 10⁻¹⁶ Ω m² in the ab plane and 21.4 along c, with a harmonic mean of 18.4."]}, "run_times": {"this_property": ["r²SCAN single point with band energies, 2 runs (6 atoms, 324 k-points): 13 s (bands at 72 k-points) and 15 s (bands at 162 k-points) on 4 vCPUs (AMD EPYC).", "r²SCAN single point with band energies, 3 runs (6 atoms, 324 k-points): from 8 s (bands at 360 k-points) to 10 s (bands at 320 k-points) on 16 vCPUs (AMD EPYC), summing to 27 s.", "BoltzTraP2, band interpolation and Boltzmann transport, 3 runs (6 atoms, 8 bands): from 5 s (72 irreducible k-points) to 6 s (360 irreducible k-points) on 4 vCPUs (AMD EPYC), summing to 16 s.", "Together these used 10 vCPU-minutes."]}}